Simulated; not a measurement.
{"material": "LaPd2Sb2", "space_group": "P4/nmm (129)", "method": "Plane-wave PAW DFT in our DFT code, on a perfect, fully ordered crystal, which may really be disordered, or stable only at another pressure or temperature. The main method, r²SCAN, relaxed it at 0 K within its space group, and searched its primitive cell for a lower electronic or magnetic state. Its Fermi surface is in r²SCAN, PBEsol, LAK (the meta-GGA of Lebeda, Aschebrock and Kümmel), HSE06 and r²SCAN with spin–orbit coupling, all from that structure and any moments, with no further search. Spin–orbit coupling is left out unless it's named. The interpolated bands were cut into sheets at a row of energies, for a thermal mean at 295 K, and Chambers's formula was summed over the electrons' semiclassical orbits on them, without magnetic breakdown. Except in any section on phonons, the scattering isn't calculated. Every state is assumed to have either the same mean free path λ or the same relaxation time, whose size then cancels from the weak-field Hall coefficient. In r²SCAN, PBEsol, LAK, HSE06 and r²SCAN with spin–orbit coupling the sheets are the program's coarser ones, since the run with the usual ones failed. The Hall tensors for assumed scattering in r²SCAN, PBEsol, LAK, HSE06 and r²SCAN with spin–orbit coupling, at 295 K, and any bands' parts of them, come instead from further runs, in which our own code summed the weak-field limit of Chambers's formula over the sheets' triangles, with no orbits. Those sheets were cut at the usual accuracy, though in r²SCAN, PBEsol, LAK, HSE06 and r²SCAN with spin–orbit coupling without the program's optional refinement.", "definitions": "The Hall tensor R is that of E = (R B) × J, and is negative for electrons. Its mean is a third of its trace. The Hall density is 1/|eR|, from that mean, and counts the carriers only for a single round pocket. ρλ is the resistivity times an equal path, and its mean is that of the mean conductivity. The Hall mobility is the size of the mean R over the mean resistivity, so in an anisotropic metal it mixes directions. It's left out where the anisotropy is extreme, or puts it above the mobility for every choice of axes. The ballistic conductance is per area of the named plane. x lies along a, y in the plane of a and b, and z at right angles to both.", "tests": "Our tests, as shares of a Hall tensor's largest component (or of 0.5e-10 m³/C, if that is more), for assumed scattering: in the main method, finer meshes and sheets moved about 4,000 metals' tensors at 0 K by a median 0.3%, about one in 100 by over 10%, and the worst by 56%. Our own sum over the triangles stands in for the orbits where the usual sheets failed, where ρλ differs over tenfold between directions, or where the tensors at 0 and 295 K lie very far apart. In PBEsol, VASP with BoltzTraP2 repeated 131 cells of up to 8 atoms within a median 2.5% for equal paths and 5% for equal times, though a tenth were over about 20% off, and the worst 73%. The finer settings moved the mean transverse magnetoresistance at 100 T nm by a median 0.3% of itself and up to 20%, where it's over 0.001%. HSE06's k-mesh is twice as coarse as the others', and neither it nor the phonons' meshes were tested.", "lab_check": "Our Hall coefficients missed their lab check, which was fixed beforehand for equal paths. In 15 nonmagnetic compounds at room temperature, two of them silicides and none an aluminide, the main method's differed from the measured ones by a median 59%, with one sign wrong, and 5 of 14 elements' signs were wrong too. For equal times the compounds' differed by 57%, with no sign wrong. With the phonons' own scattering they differed by 39%, with no sign wrong, in the 14 that gave a value. Most of the measurements are of films or were read off figures, and three doubtful ones were left out. Other studies of three of our worst misses, which we looked for only afterwards, differ from those used by up to tenfold and lie nearer to ours, so these figures may overstate our errors up to twofold.", "series": ["Crystals in P4/nmm with 2+2 Pd, 2+2 Sb and 2 X in the primitive cell: Hall coefficients", "Crystals in P4/nmm with 2 La, 2+2 Pd and 2+2 X in the primitive cell: Hall coefficients"], "doubts": ["Some of these results are doubtful; see the notes after them."], "with_the_phonons'_scattering": "Its phonons weren't calculated, so its stability is unchecked too.", "Hall_coefficient_at_295_K_for_assumed_scattering_1e-10_m3_C": {"r²SCAN": {"equal_mean_free_paths": {"field along a": 4.37, "field along c": -0.857, "mean": 2.63}, "equal_relaxation_times": {"field along a": 6.65, "field along c": -1.96, "mean": 3.78}}, "PBEsol": {"equal_mean_free_paths": {"field along a": 2.89, "field along c": -1.67, "mean": 1.37}, "equal_relaxation_times": {"field along a": 5.88, "field along c": -2.52, "mean": 3.08}}, "LAK": {"equal_mean_free_paths": {"field along a": 4.21, "field along c": -0.194, "mean": 2.74}, "equal_relaxation_times": {"field along a": 5.9, "field along c": -1.57, "mean": 3.41}}, "HSE06": {"equal_mean_free_paths": {"field along a": 4.97, "field along c": -0.507, "mean": 3.14}, "equal_relaxation_times": {"field along a": 6.25, "field along c": -1.61, "mean": 3.63}}, "r²SCAN with spin–orbit coupling": {"equal_mean_free_paths": {"field along a": 4.18, "field along c": -0.908, "mean": 2.48}, "equal_relaxation_times": {"field along a": 6.65, "field along c": -1.96, "mean": 3.78}}}, "its_mean_for_equal_paths": {"sign": "All 5 methods with a value have it positive, though they share that assumption.", "range_across_methods_1e-10_m3_C": 1.77, "as_percent_of_their_mean_size": 72.0}, "from_that_mean": {"r²SCAN": {"sign": "as of holes", "Hall_density_1e22_per_cm3": 2.37, "Hall_density_per_atom": 0.545, "Hall_mobility_for_each_nm_of_path_cm2_V_s": 1.22}, "PBEsol": {"sign": "as of holes", "Hall_density_1e22_per_cm3": 4.56, "Hall_density_per_atom": 1.05, "Hall_mobility_for_each_nm_of_path_cm2_V_s": 0.631}, "LAK": {"sign": "as of holes", "Hall_density_1e22_per_cm3": 2.28, "Hall_density_per_atom": 0.523, "Hall_mobility_for_each_nm_of_path_cm2_V_s": 1.28}, "HSE06": {"sign": "as of holes", "Hall_density_1e22_per_cm3": 1.99, "Hall_density_per_atom": 0.456, "Hall_mobility_for_each_nm_of_path_cm2_V_s": 1.49}, "r²SCAN with spin–orbit coupling": {"sign": "as of holes", "Hall_density_1e22_per_cm3": 2.51, "Hall_density_per_atom": 0.577, "Hall_mobility_for_each_nm_of_path_cm2_V_s": 1.13}}, "by_band_in_r²SCAN_for_equal_paths": {"about": "The bands near the Fermi level, upwards in energy, but for those with next to no part. Two that a screw axis sticks together on a face of the zone count as one.", "bands": [{"percent_of_the_conductivity": 21.9, "part_of_the_mean_Hall_coefficient_1e-10_m3_C": 3.77}, {"percent_of_the_conductivity": 78.1, "part_of_the_mean_Hall_coefficient_1e-10_m3_C": -1.14}]}, "magnetoresistance": {"about": "The rise of the resistivity in a field, in % and to no finer than 0.001, for equal paths. It depends only on the field times the path. A mean is over fields and currents along x, y and z. These values have no lab check.", "transverse_mean": {"r²SCAN": {"100 T nm": 4.4, "1000 T nm": 92.0}, "PBEsol": {"100 T nm": 4.0, "1000 T nm": 78.0}, "LAK": {"100 T nm": 4.4, "1000 T nm": 89.0}, "HSE06": {"100 T nm": 4.3, "1000 T nm": 90.0}, "r²SCAN with spin–orbit coupling": {"100 T nm": 4.1, "1000 T nm": 92.0}}, "longitudinal_mean": {"r²SCAN": {"100 T nm": 1.7, "1000 T nm": 20.0}, "PBEsol": {"100 T nm": 1.8, "1000 T nm": 21.0}, "LAK": {"100 T nm": 1.6, "1000 T nm": 19.0}, "HSE06": {"100 T nm": 1.5, "1000 T nm": 19.0}, "r²SCAN with spin–orbit coupling": {"100 T nm": 1.4, "1000 T nm": 18.0}}, "in_r²SCAN_at_100_T_nm": {"field along x": {"current along x": 1.0, "current along y": 1.4, "current along z": 9.8}, "field along y": {"current along x": 1.4, "current along y": 1.0, "current along z": 9.8}, "field along z": {"current along x": 1.9, "current along y": 1.9, "current along z": 2.9}}}, "Fermi_surface": {"r²SCAN": {"rho_lambda_1e-16_ohm_m2": {"along a": 18.3, "along c": 33.5, "mean": 21.6}, "mean_speed_1e5_m_s": 6.6, "ballistic_conductance_1e15_S_m2": {"(001)": 0.251, "(100)": 0.39, "(110)": 0.376, "(101)": 0.38, "(111)": 0.369}}, "PBEsol": {"rho_lambda_1e-16_ohm_m2": {"along a": 18.5, "along c": 33.2, "mean": 21.7}, "mean_speed_1e5_m_s": 6.26, "ballistic_conductance_1e15_S_m2": {"(001)": 0.25, "(100)": 0.386, "(110)": 0.373, "(101)": 0.377, "(111)": 0.366}}, "LAK": {"rho_lambda_1e-16_ohm_m2": {"along a": 18.5, "along c": 30.9, "mean": 21.3}, "mean_speed_1e5_m_s": 6.75, "ballistic_conductance_1e15_S_m2": {"(001)": 0.264, "(100)": 0.389, "(110)": 0.374, "(101)": 0.382, "(111)": 0.369}}, "HSE06": {"rho_lambda_1e-16_ohm_m2": {"along a": 18.4, "along c": 29.5, "mean": 21.1}, "mean_speed_1e5_m_s": 7.81, "ballistic_conductance_1e15_S_m2": {"(001)": 0.275, "(100)": 0.39, "(110)": 0.375, "(101)": 0.385, "(111)": 0.371}}, "r²SCAN with spin–orbit coupling": {"rho_lambda_1e-16_ohm_m2": {"along a": 18.5, "along c": 35.4, "mean": 22.0}, "mean_speed_1e5_m_s": 6.44, "ballistic_conductance_1e15_S_m2": {"(001)": 0.24, "(100)": 0.384, "(110)": 0.373, "(101)": 0.373, "(111)": 0.365}}}, "at_0_K": {"Hall_coefficient_1e-10_m3_C": {"r²SCAN": {"equal_mean_free_paths": {"field along a": 4.24, "field along c": -0.891, "mean": 2.53}, "equal_relaxation_times": {"field along a": 6.78, "field along c": -1.98, "mean": 3.86}}}, "largest_change_of_a_component_with_finer_meshes_and_sheets_in_r²SCAN": {"equal_mean_free_paths": {"1e-10_m3_C": 0.012, "percent_of_the_largest_component": 0.3}, "equal_relaxation_times": {"1e-10_m3_C": 0.011, "percent_of_the_largest_component": 0.2}}}, "copper_calculated_likewise": {"Hall_coefficient_at_295_K_1e-10_m3_C": {"with_the_phonons'_scattering": {"r²SCAN": -0.399, "PBEsol": -0.389, "RPBE": -0.477}, "equal_mean_free_paths": {"r²SCAN": -0.357, "PBEsol": -0.358, "LAK": -0.35, "HSE06": -0.375}, "equal_relaxation_times": {"r²SCAN": -0.452, "PBEsol": -0.453, "LAK": -0.444, "HSE06": -0.472}}, "transverse_magnetoresistance_at_100_T_nm_percent": {"r²SCAN": 0.027, "PBEsol": 0.027, "LAK": 0.027, "HSE06": 0.028}}, "structure_in_r²SCAN": {"conventional_cell": {"lengths_A": [4.6787, 4.6787, 10.4942], "angles_deg": [90.0, 90.0, 90.0]}, "primitive_vectors_A": [[4.6787, 0.0, 0.0], [0.0, 4.6787, 0.0], [0.0, 0.0, 10.4942]], "fractional_sites": [["La", 0.5, 0.0, 0.2411], ["La", 0.0, 0.5, 0.7589], ["Pd", 0.0, 0.0, 0.0], ["Pd", 0.5, 0.5, 0.0], ["Pd", 0.5, 0.0, 0.6241], ["Pd", 0.0, 0.5, 0.3759], ["Sb", 0.0, 0.0, 0.5], ["Sb", 0.5, 0.5, 0.5], ["Sb", 0.5, 0.0, 0.8726], ["Sb", 0.0, 0.5, 0.1274]]}, "notes_on_the_results": {"doubts": ["In HSE06 the program warned of a possible lower state, with a gap or unpaired spins, though true metals can get that warning too. None was searched for."]}, "run_times": ["r²SCAN relaxation of the crystal, with a search for lower electronic states, in our DFT code (10 atoms): 186 s on 32 vCPUs (Intel Xeon).", "r²SCAN Fermi sheets at 295 K, with their orbits in a magnetic field, in our DFT code, in which at least one calculation stopped for want of memory: 68 s on 16 vCPUs (Intel Xeon).", "r²SCAN Fermi sheets at 295 K, with their orbits in a magnetic field, in our DFT code (10 atoms): 56 s on 16 vCPUs (Intel Xeon).", "r²SCAN Fermi sheets at 0 K, with their orbits in a magnetic field, in our DFT code, 2 runs (10 atoms): 50 to 64 s each on 16 vCPUs (AMD EPYC, Intel Xeon).", "PBEsol Fermi sheets at 295 K, with their orbits in a magnetic field, in our DFT code, in which at least one calculation stopped for want of memory: 96 s on 16 vCPUs (Intel Xeon).", "PBEsol Fermi sheets at 295 K, with their orbits in a magnetic field, in our DFT code (10 atoms): 38 s on 16 vCPUs (Intel Xeon).", "LAK Fermi sheets at 295 K, with their orbits in a magnetic field, in our DFT code, in which at least one calculation stopped for want of memory: 76 s on 16 vCPUs (AMD EPYC).", "LAK Fermi sheets at 295 K, with their orbits in a magnetic field, in our DFT code (10 atoms): 42 s on 16 vCPUs (AMD EPYC).", "HSE06 Fermi sheets at 295 K, with their orbits in a magnetic field, in our DFT code, in which at least one calculation stopped for want of memory: 148 s on 16 vCPUs (Intel Xeon).", "HSE06 Fermi sheets at 295 K, with their orbits in a magnetic field, in our DFT code (10 atoms): 70 s on 16 vCPUs (Intel Xeon).", "r²SCAN with spin–orbit coupling Fermi sheets at 295 K, with their orbits in a magnetic field, in our DFT code, in which at least one calculation stopped for want of memory: 274 s on 16 vCPUs (AMD EPYC).", "r²SCAN with spin–orbit coupling Fermi sheets at 295 K, with their orbits in a magnetic field, in our DFT code (10 atoms): 357 s on 16 vCPUs (Intel Xeon).", "r²SCAN Fermi sheets at 295 K, for the sum over their triangles, in our DFT code (10 atoms): 24 s on 16 vCPUs (AMD EPYC).", "PBEsol Fermi sheets at 295 K, for the sum over their triangles, in our DFT code (10 atoms): 23 s on 16 vCPUs (AMD EPYC).", "LAK Fermi sheets at 295 K, for the sum over their triangles, in our DFT code (10 atoms): 112 s on 16 vCPUs (AMD EPYC).", "HSE06 Fermi sheets at 295 K, for the sum over their triangles, in our DFT code (10 atoms): 111 s on 16 vCPUs (Intel Xeon).", "r²SCAN with spin–orbit coupling Fermi sheets at 295 K, for the sum over their triangles, in our DFT code (10 atoms): 281 s on 16 vCPUs (Intel Xeon)."]}